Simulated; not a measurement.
{"reaction": "[ReO₃(OH)(H₂O)] + C₄H₆O₆ ⇌ [ReO₃(C₄H₅O₆)(H₂O)] + H₂O", "what": "Exchange of hydroxide, oxide or water for C₄H₆O₆, to give Re(VII) with 1 × L-tartrate, at a net charge of 0", "ligand": {"name": "L-tartrate", "as_a_neutral_molecule": "C₄H₆O₆", "SMILES_without_its_movable_protons,_and_with_its_donors_numbered": "[O-:2]C(=[O:3])[C@H]([O-:1])[C@@H]([O-:6])C([O-:4])=[O:5]"}, "about": "An equilibrium in water at 25 °C and infinite dilution, of the sort that decides what wet etches, cleans and polishes dissolve and keep in solution. A complex here has one central atom, and is given in its lowest form found, with whatever number of bound waters that has. Ions and ligands are crossed to fill series, so many of these species would really precipitate, polymerise or react further, or form too slowly to be seen, and none of that is considered.", "series": ["Exchange of hydroxide, oxide or water for C₄H₆O₆, to give M(VII) with 1 × L-tartrate, at a net charge of 0", "Exchange of hydroxide, oxide or water for L, with a charge of 0, to give Re(VII) with 1 × L, at a net charge of 0", "Exchange of hydroxide, oxide or water for C₄H₆O₆, to give Re(VII) with n × L-tartrate, at a net charge of 0", "Exchange of hydroxide, oxide or water for C₄H₆O₆, to give Re(VII) with 1 × L-tartrate, at a net charge of q"], "method": {"solvent": "There are two models of the water, both inside a continuum. The fuller one gives each solute 12 explicit outer waters, beyond any that are bound to its centre. The other has no outer waters. The continuum has no hydrogen bonds, and hydrates small or highly charged ions too weakly, so without outer waters a reaction that neutralises charge is often too favourable by many powers of ten.", "structures": "The learned potential OrbMol-v2, with a cheap continuum and corrections from DFT, searched the number of bound waters, the donors, the protons' places, the shape and the conformation. The lowest forms were then relaxed in B3LYP-D4 by PySCF, in C-PCM water with SMD's radii, with def2-SVP on H to F, def2-TZVP on heavier atoms (less the main groups' f functions), and diffuse functions on N, chalcogens and halogens. They were ranked by their free energy in ωB97M-V, the main method, less 8 kJ/mol for each bound water, which is our estimate of its gain from outer waters. The lowest was given outer waters, as were any close second and any likely form with one or two more bound waters, which may last only among outer ones. The lowest of those was then taken, by that method and the potential's vibrations, or by DFT's own where those were in doubt. It's used in every method. The model with no outer waters uses the form from which that cluster was begun, which needn't be its own lowest. Except under its clusters, a species is described below as it is with no outer waters.", "outer_waters": "The learned potential searched about 250 arrangements of the outer waters on that form, and B3LYP-D4 relaxed the whole of the likeliest cluster in which the solute keeps its protons and ligands. Its vibrations are from one-sided differences of DFT's forces, less the potential's estimate of their anharmonic error. A solute X has the chemical potential of X(H₂O)₁₂, less that of (H₂O)₁₂ at a twelfth of the liquid's concentration. One minimum so stands for the liquid's many arrangements. Bound waters may come off as it relaxes, which leaves more than 12 outer ones, and those further ones are subtracted at water's own chemical potential. The solute's conformation isn't searched again among the waters, so it may keep an inner hydrogen bond that they would really open. A free ligand, or an ion with only water's ligands, usually has the mean of two or three independent searches. Any CCSD(T) value with outer waters is ωB97M-V's, plus what CCSD(T) changes in the reaction without them, in which each proton is for this counted as H₃O⁺ less H₂O. There is none if a species has another form among the waters.", "free_energies": "All methods share the terms for nuclear motion: a rigid rotor with B3LYP-D4's unscaled harmonic vibrations, from differences of its forces, with Grimme's free-rotor entropy for modes under about 100 cm⁻¹. Small imaginary wavenumbers, which waters' nearly free turns often give, count as real. The terms include the spin's multiplicity and the symmetry number, which for a complex and its clusters is that of its donors on the nearest ideal polyhedron, halved if it's chiral and its ligand isn't. A linear complex has the whole molecule's, if that is larger. Other forms, conformers and orbital degeneracy aren't counted. Solutes are at 1 mol/L, and water is the pure liquid.", "stand_ins": "So it searched again, with a closed-shell element standing in for the centre, for the outer waters of [ReO₃(OH)(H₂O)], and for the outer waters of [ReO₃(C₄H₅O₆)(H₂O)]. DFT relaxed both results with the real element, and the second was taken if it was clearly lower or a new form.", "energies": "Final energies are single points by PySCF, in the def2-TZVPD basis with density fitting, in SMD's continuum of water at 25 °C, with SMD18's radii for Br and I and at least 2 Å for each metal. Elements past Kr have def2's scalar-relativistic core potentials, and there is no other relativity, no spin–orbit coupling and no counterpoise correction. The second continuum is C-PCM, with 1.2 times the van der Waals radii (1.32 Å for H, and at least 2.4 Å for metals) and no surface tensions. The values in a vacuum are on the same structures. There most ions with two or more negative charges don't bind their last electrons, which only the basis holds in. CCSD(T) is a composite estimate of its basis limit in a vacuum, with ωB97M-V's solvation energy added: Hartree–Fock in quadruple zeta, MP2's correlation extrapolated from triple and quadruple zeta (both by PySCF), and Psi4's DLPNO-CCSD(T) less its local MP2 in triple zeta, with its normal cut-offs, but for a tight one on pairs and looser ones on triples. The bases are jun-cc-pV(n+d)Z for H, B to F and Al to Cl, cc-pwCVnZ for the d block, and aug-cc-pwCVnZ less its highest diffuse shell for the heavier p block, with core potentials from Cu on. The d block's outer cores and the heavier p block's d shells are correlated, and other cores are frozen. On 14 small reactions of ours, the local approximation was 0.014 eV (0.6% of their mean size) from canonical CCSD(T) on average, and at most 0.04 eV (3%), and bound every complex a little too weakly. The local approximation can err more for a metal's oxo ions than for other species. On seven such reactions it was within 0.04 eV of canonical CCSD(T) for four, and off by 1.0, 2.2 and 2.3 powers of ten for the rest, the last being for HMnO₄'s pKa with no outer waters, which it puts at −2.0 against the canonical −4.3 (about 50% off).", "water": "With outer waters, a water molecule's chemical potential is the step from (H₂O)₁₂ to (H₂O)₁₃, by the means of about 16 searches of each. Without them, it's that of one molecule in the continuum, at 55.34 mol/L.", "properties": "Charges, spins and Wiberg's bond orders are of ωB97M-V's orbitals in SMD, in intrinsic atomic orbitals that are built on the free atoms' Hartree–Fock orbitals. The frontier levels are that calculation's too, where the lowest empty one is often a diffuse state, and the dipole is about the centre of mass.", "tests": "Of 464 species that were searched again with twice the starts, 13 came out over 14 kJ/mol lower with outer waters, which is 2.5 powers of ten in a constant, and 13 as much higher. The largest fall was 25 kJ/mol. Of 925 searches of outer waters on ions that had several, 1 ended over 25 kJ/mol above their middle one, or the lower of two. Such a stray is left out, but wouldn't be noticed in a complex with a ligand, which nearly always has only one. In 189 reactions with no outer waters, ωB97M-V/def2-QZVPPD was 2.9 kJ/mol from the main method on average (4.2% of their free energies' mean size). In 189 reactions with no outer waters, ωB97M-V by Psi4 was 0.9 kJ/mol from the main method on average (1.3% of their free energies' mean size).", "runs": "The runs below include those on rival forms, whose warnings needn't apply to the forms that are used."}, "results": [{"model": "with 12 outer waters", "equation": "[ReO₃(OH)(H₂O)] + C₄H₆O₆ ⇌ [ReO₃(C₄H₅O₆)(H₂O)] + H₂O", "known_error": "We found too few measured constants of this sort to check it. As a rough guide, this is the check of our binding constants. Against 553 binding constants that were measured, or follow from measured constants, ωB97M-V's values with 12 outer waters were 2.5 powers of ten off on average (50% of their mean size), with a mean error of +1.8.", "scatter": "Independent searches of one solute's outer waters scatter by about 6 kJ/mol, which here is a standard deviation of about 1.4 in the value.", "log₁₀ K of exchange": {"ωB97M-V": 4.1, "PBE0-D3(BJ)": 4.1, "r²SCAN-D4": 4.8, "CCSD(T)": 5.4}, "agreement": "The 4 methods agree in sign, and span 1.3, or 32% of ωB97M-V's value. They share the structures and the model of the water, whose errors aren't in that spread."}, {"model": "with no outer waters", "equation": "[ReO₃(OH)(H₂O)] + C₄H₆O₆ ⇌ [ReO₃(C₄H₅O₆)(H₂O)] + H₂O", "known_error": "We found too few measured constants of this sort to check it. As a rough guide, this is the check of our binding constants. Against 553 binding constants that were measured, or follow from measured constants, ωB97M-V's values with no outer waters were 9.3 powers of ten off on average (185% of their mean size), with a mean error of +9.3.", "log₁₀ K of exchange": {"ωB97M-V": -2.4, "PBE0-D3(BJ)": -1.9, "r²SCAN-D4": -1.1, "LC-ωPBE-D3(BJ)": -1.7, "CCSD(T)": -1.1}, "agreement": "The 5 methods agree in sign, and span 1.3, or 54% of ωB97M-V's value. They share the structures and the model of the water, whose errors aren't in that spread.", "in_another_continuum": {"ωB97M-V in C-PCM": -1.4}}], "free_energy's_parts_kJ_per_mol": {"ωB97M-V energy in a vacuum": 1.3, "ωB97M-V SMD solvation": -18.2, "B3LYP-D4 nuclear motion, with spin and symmetry": 30.4, "total with no outer waters": 13.5, "ωB97M-V change to the model with outer waters": -37.1, "total with 12 outer waters": -23.6}, "species": [{"species": "[ReO₃(OH)(H₂O)]", "spin": "singlet", "coordination_number": 5, "shape": "distorted trigonal bipyramidal", "opposite_each_other": ["H₂O and O"], "bonds_to_the_centre": [{"donor": "O", "B3LYP-D4_lengths_Å": [1.709, 1.717, 1.718], "ωB97M-V_bond_orders": [1.6, 1.51, 1.51]}, {"donor": "OH", "B3LYP-D4_lengths_Å": [1.892], "ωB97M-V_bond_orders": [0.75]}, {"donor": "H₂O", "B3LYP-D4_lengths_Å": [2.414], "ωB97M-V_bond_orders": [0.16]}], "ωB97M-V_charges_e": {"Re": 2.25, "O, on average": -0.67, "OH": -0.37, "H₂O": 0.12}, "most_positive_proton": {"on": "O", "ωB97M-V_charge_e": 0.437, "B3LYP-D4_bond_length_Å": 0.975}, "ωB97M-V_levels_eV": {"highest filled": -11.343, "lowest empty": -0.526}, "ωB97M-V_dipole_D": 5.49, "ωB97M-V_SMD_solvation_energy_kJ_per_mol": -92.4, "CCSD_T1_diagnostic": 0.0234, "B3LYP-D4_zero_point_energy_kJ_per_mol": 125.7, "symmetry_number": 1, "searched": {"relaxations by the learned potential": 264, "constitutions ranked by DFT": 8, "forms that DFT began to relax": 6}, "other_forms": [{"form": "[ReO₃(OH)]", "spin": "singlet", "shape": "tetrahedral", "donors": {"O": 3, "OH": 1}, "free_energy_above_it_with_no_outer_waters_kJ_per_mol": {"ωB97M-V": -11.8, "PBE0-D3(BJ)": -14.0, "r²SCAN-D4": -6.9, "LC-ωPBE-D3(BJ)": -14.7}}], "its_clusters_with_outer_waters": [{"hydrogen_bonds_given_to_the_outer_waters": 3, "hydrogen_bonds_taken_from_them": 2, "ωB97M-V_charge_on_them_e": 0.22, "B3LYP-D4_bonds_to_the_centre_Å": {"O": [1.72, 1.72, 1.723], "OH": [1.855], "H₂O": [2.38]}, "ωB97M-V_chemical_potential_less_that_with_no_outer_waters_kJ_per_mol": 5.4}, {"hydrogen_bonds_given_to_the_outer_waters": 3, "hydrogen_bonds_taken_from_them": 4, "ωB97M-V_charge_on_them_e": 0.15, "B3LYP-D4_bonds_to_the_centre_Å": {"O": [1.713, 1.728, 1.729], "OH": [1.846], "H₂O": [2.384]}, "ωB97M-V_chemical_potential_less_that_with_no_outer_waters_kJ_per_mol": 5.3}]}, {"species": "C₄H₆O₆", "spin": "singlet", "the_ligands'_movable_protons_are_on": {"carboxyl O": 2, "alcohol O": 2}, "most_positive_proton": {"on": "O", "ωB97M-V_charge_e": 0.438, "B3LYP-D4_bond_length_Å": 0.977}, "ωB97M-V_most_negative_donor's_charge_e": -0.63, "ωB97M-V_levels_eV": {"highest filled": -10.452, "lowest empty": 0.773}, "ωB97M-V_dipole_D": 5.71, "ωB97M-V_SMD_solvation_energy_kJ_per_mol": -78.4, "CCSD_T1_diagnostic": 0.0147, "B3LYP-D4_zero_point_energy_kJ_per_mol": 299.2, "symmetry_number": 1, "searched": {"relaxations by the learned potential": 220, "constitutions ranked by DFT": 1, "forms that DFT began to relax": 5}, "its_clusters_with_outer_waters": [{"hydrogen_bonds_given_to_the_outer_waters": 3, "hydrogen_bonds_taken_from_them": 6, "ωB97M-V_charge_on_them_e": 0.05, "ωB97M-V_chemical_potential_less_that_with_no_outer_waters_kJ_per_mol": 4.9}, {"hydrogen_bonds_given_to_the_outer_waters": 4, "hydrogen_bonds_taken_from_them": 5, "ωB97M-V_charge_on_them_e": 0.13, "ωB97M-V_chemical_potential_less_that_with_no_outer_waters_kJ_per_mol": 5.6}, {"hydrogen_bonds_given_to_the_outer_waters": 3, "hydrogen_bonds_taken_from_them": 4, "ωB97M-V_charge_on_them_e": 0.14, "ωB97M-V_chemical_potential_less_that_with_no_outer_waters_kJ_per_mol": -3.9}]}, {"species": "[ReO₃(C₄H₅O₆)(H₂O)]", "spin": "singlet", "coordination_number": 6, "shape": "distorted octahedral", "opposite_each_other": ["H₂O and O", "O and carboxyl O of C₄H₅O₆"], "bonds_to_the_centre": [{"donor": "alcohol O of C₄H₅O₆", "B3LYP-D4_lengths_Å": [1.996], "ωB97M-V_bond_orders": [0.53]}, {"donor": "carboxyl O of C₄H₅O₆", "B3LYP-D4_lengths_Å": [2.324], "ωB97M-V_bond_orders": [0.2]}, {"donor": "O", "B3LYP-D4_lengths_Å": [1.714, 1.717, 1.724], "ωB97M-V_bond_orders": [1.57, 1.56, 1.49]}, {"donor": "H₂O", "B3LYP-D4_lengths_Å": [2.305], "ωB97M-V_bond_orders": [0.21]}], "ωB97M-V_charges_e": {"Re": 2.19, "C₄H₅O₆": -0.31, "H₂O": 0.09, "O, on average": -0.66}, "the_ligands'_movable_protons_are_on": {"carboxyl O": 2, "alcohol O": 1}, "most_positive_proton": {"on": "O", "ωB97M-V_charge_e": 0.452, "B3LYP-D4_bond_length_Å": 0.979}, "ωB97M-V_levels_eV": {"highest filled": -10.582, "lowest empty": -0.485}, "ωB97M-V_dipole_D": 12.84, "ωB97M-V_SMD_solvation_energy_kJ_per_mol": -158.2, "CCSD_T1_diagnostic": 0.0202, "B3LYP-D4_zero_point_energy_kJ_per_mol": 368.4, "symmetry_number": 1, "searched": {"relaxations by the learned potential": 264, "constitutions ranked by DFT": 32, "forms that DFT began to relax": 9}, "other_forms": [{"form": "[ReO₃(C₄H₅O₆)]", "spin": "singlet", "shape": "trigonal bipyramidal", "donors": {"alcohol O of C₄H₅O₆": 1, "alcohol OH of C₄H₅O₆": 1, "O": 3}, "the_ligands'_movable_protons_are_on": {"carboxyl O": 2, "alcohol O, bound to the centre": 1}, "free_energy_above_it_with_no_outer_waters_kJ_per_mol": {"ωB97M-V": -9.1, "PBE0-D3(BJ)": -7.8, "r²SCAN-D4": 0.2, "LC-ωPBE-D3(BJ)": -10.3}}, {"form": "[ReO₂(C₄H₄O₆)(OH)(H₂O)]", "spin": "singlet", "shape": "octahedral", "donors": {"carboxyl O of C₄H₄O₆": 1, "alcohol O of C₄H₄O₆": 1, "H₂O": 1, "OH": 1, "O": 2}, "the_ligands'_movable_protons_are_on": {"alcohol O": 1, "carboxyl O": 1}, "free_energy_above_it_with_no_outer_waters_kJ_per_mol": {"ωB97M-V": 7.1, "PBE0-D3(BJ)": 9.6, "r²SCAN-D4": 4.6, "LC-ωPBE-D3(BJ)": 10.0}}], "B3LYP-D4_harmonic_wavenumbers_cm⁻¹": "44 65 78 115 127 145 152 178 200 210 223 242 283 296 302 320 331 352 360 366 380 411 507 546 553 616 634 668 724 760 798 820 893 901 912 922 924 994 994 1081 1137 1203 1216 1257 1301 1321 1340 1391 1405 1484 1599 1695 1775 3052 3120 3278 3374 3658 3770 3785", "B3LYP-D4_atoms_Å": "Re 0.000 0.000 0.000; O 1.913 -0.985 -0.880; C 1.713 -1.834 -1.750; O 2.651 -2.438 -2.415; C 0.281 -2.203 -2.091; O -0.557 -1.406 -1.303; C 0.025 -3.698 -1.841; O 0.413 -3.976 -0.502; C -1.457 -4.081 -2.032; O -2.358 -3.271 -1.497; O -1.784 -5.110 -2.592; H 0.120 -1.992 -3.164; H 0.615 -4.290 -2.553; O 0.050 -1.942 1.240; O -1.576 0.263 0.619; O 1.078 0.476 1.259; O 0.211 1.247 -1.162; H 3.541 -2.134 -2.139; H 0.409 -4.932 -0.332; H -1.914 -2.435 -1.187; H 0.147 -2.781 0.723; H 0.758 -1.943 1.905", "forms_compared_with_outer_waters": {"about": "Each is from its own search, and as DFT left it. Their free energies are by ωB97M-V and the learned potential's vibrations, and are unsure by about 10 kJ/mol. ", "forms": [{"form": "[ReO₃(C₄H₅O₆)(H₂O)]", "spin": "singlet", "shape": "octahedral", "donors": {"carboxyl O of C₄H₅O₆": 1, "alcohol O of C₄H₅O₆": 1, "H₂O": 1, "O": 3}, "the_ligands'_movable_protons_are_on": {"carboxyl O": 2, "alcohol O": 1}, "free_energy_kJ_per_mol": 0}, {"form": "[ReO₃(C₄H₅O₆)]", "spin": "singlet", "shape": "octahedral", "donors": {"carboxyl O of C₄H₅O₆": 1, "alcohol O of C₄H₅O₆": 1, "alcohol OH of C₄H₅O₆": 1, "O": 3}, "the_ligands'_movable_protons_are_on": {"carboxyl O": 2, "alcohol O, bound to the centre": 1}, "free_energy_kJ_per_mol": 11}]}, "its_clusters_with_outer_waters": [{"hydrogen_bonds_given_to_the_outer_waters": 4, "hydrogen_bonds_taken_from_them": 4, "ωB97M-V_charge_on_them_e": 0.28, "B3LYP-D4_bonds_to_the_centre_Å": {"alcohol O of C₄H₅O₆": [1.971], "carboxyl O of C₄H₅O₆": [2.29], "O": [1.72, 1.723, 1.732], "H₂O": [2.273]}, "ωB97M-V_chemical_potential_less_that_with_no_outer_waters_kJ_per_mol": -38.6}], "the_first_cluster's_B3LYP-D4_atoms_Å": "Re 0.000 0.000 0.000; O 1.854 -1.105 -0.766; C 1.684 -1.818 -1.778; O 2.608 -2.482 -2.360; C 0.270 -1.910 -2.324; O -0.551 -1.104 -1.536; C -0.211 -3.375 -2.289; O -0.159 -3.876 -0.982; C -1.630 -3.455 -2.863; O -2.546 -4.076 -2.150; O -1.900 -2.974 -3.951; H 0.282 -1.555 -3.370; H 0.425 -3.966 -2.968; O -0.294 -2.049 0.940; O -1.606 0.387 0.489; O 0.970 0.207 1.421; O 0.485 1.354 -0.943; H 3.560 -2.428 -1.887; H 0.549 -4.588 -0.893; H -2.242 -4.440 -1.269; H -0.256 -2.791 0.276; H 0.342 -2.289 1.678; O 1.414 -2.754 2.839; H 2.238 -2.607 2.327; H 1.356 -3.736 2.946; O 1.570 -5.791 -0.656; H 0.987 -6.271 -0.026; H 2.312 -5.453 -0.097; O 3.503 -4.922 1.128; H 2.895 -5.136 1.868; H 3.599 -3.950 1.159; O 3.479 0.156 2.820; H 3.137 -0.243 3.653; H 2.663 0.349 2.316; O 3.632 -2.044 1.179; H 2.972 -1.680 0.553; H 3.798 -1.293 1.801; O -0.322 -6.655 1.189; H -0.617 -7.560 1.372; H -1.132 -6.156 0.906; O -2.891 -2.900 1.622; H -1.973 -2.557 1.568; H -3.356 -2.367 0.937; O 4.853 -2.404 -1.250; H 4.654 -2.315 -0.286; H 5.301 -3.259 -1.351; O -2.477 -5.215 0.302; H -2.665 -4.401 0.849; H -3.300 -5.728 0.317; O -3.812 -1.258 -0.445; H -3.110 -0.603 -0.266; H -3.502 -1.734 -1.232; O 2.202 -1.150 4.942; H 1.865 -1.816 4.296; H 2.757 -1.653 5.557; O 1.415 -5.477 2.942; H 0.735 -5.931 2.384; H 1.433 -5.950 3.788"}], "run_times": ["a search by a learned potential (OrbMol-v2, with a cheap continuum), with single points by B3LYP-D4 in C-PCM water in PySCF, 2 runs (3 to 12 atoms): 18 to 115 s each on 8 vCPUs (AMD EPYC).", "relaxation of the likeliest forms by B3LYP-D4 in C-PCM water, in PySCF, 2 runs (3 to 9 atoms): 17 to 202 s each on 4 vCPUs (AMD EPYC).", "a search by a learned potential (OrbMol-v2, with a cheap continuum), with single points and forces by B3LYP-D4 in C-PCM water in PySCF (12 atoms): 92 s on 8 vCPUs (Intel Xeon).", "vibrations by B3LYP-D4 in C-PCM water, in PySCF, 3 runs (3 to 9 atoms): 5 to 164 s each on 4 vCPUs (AMD EPYC, Intel Xeon).", "def2-TZVPD single points in PySCF, in four functionals in SMD water, and in ωB97M-V also in C-PCM and a vacuum, 10 runs (3 to 19 atoms): 11 to 1,343 s each on 4 vCPUs (AMD EPYC).", "a search of outer waters by a learned potential (OrbMol-v2, with a cheap continuum), 9 runs (42 to 58 atoms): 361 to 1,247 s each on 32 vCPUs (AMD EPYC, Intel Xeon).", "relaxation with outer waters by B3LYP-D4 in C-PCM water, in PySCF, 13 runs (42 to 55 atoms): 461 to 1,873 s each on 16 vCPUs (AMD EPYC, Intel Xeon).", "a search of outer waters by a learned potential (OrbMol-v2, with a cheap continuum), with a closed-shell stand-in for the centre, 6 runs (42 to 58 atoms): 410 to 1,540 s each on 32 vCPUs (AMD EPYC, Intel Xeon).", "def2-TZVPD single points in PySCF, in three functionals in SMD water, 5 runs (45 to 52 atoms): 757 to 1,033 s each on 16 vCPUs (AMD EPYC, Intel Xeon).", "vibrations with outer waters by B3LYP-D4 in C-PCM water, in PySCF, 11 runs (45 to 58 atoms): 1,365 to 2,693 s each on 32 vCPUs (AMD EPYC, Intel Xeon).", "a search by a learned potential (OrbMol-v2, with a cheap continuum), with single points by B3LYP-D4 in C-PCM water in PySCF (16 atoms): 230 s on 16 vCPUs (AMD EPYC).", "relaxation of the likeliest forms by B3LYP-D4 in C-PCM water, in PySCF, 2 runs (16 to 22 atoms): 200 to 808 s each on 8 vCPUs (AMD EPYC).", "vibrations by B3LYP-D4 in C-PCM water, in PySCF, 4 runs (16 to 22 atoms): 182 to 1,092 s each on 16 vCPUs (AMD EPYC, Intel Xeon).", "a search by a learned potential (OrbMol-v2, with a cheap continuum), with single points and forces by B3LYP-D4 in C-PCM water in PySCF (25 atoms): 960 s on 16 vCPUs (AMD EPYC).", "def2-TZVPD single points in PySCF, in four functionals in SMD water, and in ωB97M-V also in C-PCM and a vacuum, 3 runs (22 atoms): 744 to 823 s each on 8 vCPUs (AMD EPYC, Intel Xeon).", "def2-TZVPD single points in PySCF, in three functionals in SMD water, 2 runs (55 to 58 atoms): 1,221 to 1,519 s each on 32 vCPUs (AMD EPYC).", "relaxation with outer waters by B3LYP-D4 in C-PCM water, in PySCF, 2 runs (58 atoms): 1,054 to 2,180 s each on 32 vCPUs (AMD EPYC, Intel Xeon)."]}